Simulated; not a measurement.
{"formula": "LuBi(BO3)2", "space_group": "R-3", "property": "point defect", "of": {"defect": "interstitial H"}, "method": {"name": "HSE06 supercell at one k-point, with the atoms held where r²SCAN left them after a search in PBEsol, and corrected for its size", "program": "VASP 6.6.1, with our DFT code for the band gap and the permittivities, and pydefect 0.10.1 for the correction", "known_error": "Hydrogen's levels were 0.09 eV from measured ones on average in eight semiconductors, though in wide gaps it came out deep where a shallow state is also seen."}, "notes": ["Charges from +1 to −1 were calculated, in a supercell of 60 atoms whose images lie 9.5 Å apart. There, at one mean-value k-point, away from Γ, VASP relaxed nine defect structures with PBEsol, and then, with r²SCAN, the best at each charge that the defect held. A relaxation stops, often at its first step in the second functional, once it is predicted to gain under 4 meV more in the first or 8 meV in the second, and that gain is counted. One that runs out of steps may have up to 50 meV left. The size correction (after Kumagai and Oba) uses a static permittivity of 17.0 to 19.6 by axis.", "Only its likeliest places were calculated, so a lower one may have been missed. Only the nearest neighbours are listed, so longer bonds may be left out.", "In such a compound of Bi, HSE06's gap may be too wide as well as too narrow, and the levels' depths err with it.", "The remaining notes are on the crystal's structure and ground state.", "With spin–orbit coupling a gap in r²SCAN is usually too narrow, so it needn't be nearer the real one than the gap without."], "structure": {"cell": {"a": 5.025, "c": 16.617}, "sites": [["Lu", "3a", 0, 0, 0], ["Bi", "3b", 0, 0, 0.5], ["B", "6c", 0, 0, 0.2528], ["O", "18f", 0.0215, 0.2844, 0.7473]], "relaxed_in": "r²SCAN", "starting_structure": "a calculated one, made by putting other elements into a structure from the Materials Project or the Crystallography Open Database and relaxing it with the learned potential PET-OMat"}, "values": {"host_band_gap_eV": 5.25, "stable_charges": [1, -1], "transition_levels": [{"charges": "+1/-1", "above_valence_band_eV": 3.18, "below_conduction_band_eV": 2.07}]}, "ground_state": {"method": "r²SCAN", "program": "our DFT code", "energy_above_hull_meV_per_atom": 11, "magnetic_order": "none"}, "notes_on_the_results": {"notes": ["VASP then ran HSE06 on three of the defect's structures and on the perfect cell, with the atoms held. Those are the states that were stable in r²SCAN or might become so, and the hybrid hasn't tested any other charge. The valence-band top is the perfect cell's highest level, moved by r²SCAN's step from its k-point to the true top, and the gap of 5.2 eV is HSE06's by our DFT code. These values leave out spin–orbit coupling, which narrows the ground state's gap by 0.92 eV.", "As the Fermi level rises through the gap, the defect's charge goes from +1 to −1. (+1/−1) lies 3.18 eV above the valence-band top and 2.07 eV below the conduction-band bottom. It takes more than one electron at once (negative U), and there the charge 0 lies 1.04 eV higher.", "Counting from the valence-band top, the study from r²SCAN's energies, in the same gap, has (+1/−1) at 3.04 eV.", "At a charge of +1, it has 1 O at 1.05 Å. At a charge of −1, it has 1 B at 1.26 Å.", "The remaining notes are on the crystal's structure and ground state.", "Without spin–orbit coupling, a wide gap in r²SCAN of an oxide of Bi is typically within about 10% of the measured edge of absorption."]}, "run_times": {"this_property": ["Our DFT code, r²SCAN single point (10 atoms, 81 k-points): 4 s on 4 vCPUs (Intel Xeon).", "Our DFT code, HSE06 single point with band energies (10 atoms, 50 k-points, bands at 2 k-points): 34 s on 16 vCPUs (Intel Xeon).", "Our DFT code, r²SCAN single point with band energies (10 atoms, 196 k-points, bands at 4 k-points): 22 s on 4 vCPUs (Intel Xeon).", "Our DFT code, r²SCAN DFPT Γ-point phonons, permittivity and Born charges with their ground state (10 atoms, 81 k-points, further k-points of its own for the field's response): 17 s on 16 vCPUs (Intel Xeon).", "pydefect, finite-size charge corrections, 12 runs: 2 to 4 s each on 4 vCPUs, summing to 32 s.", "Its runs, timed or not, include those on the perfect crystal, and the semilocal search for the defect's structures."]}}